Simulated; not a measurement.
{"series": "Ru on Ge's site in different crystals", "what_changes": "the host, in order of its band gap", "about": "These values are gathered from the members' own records, and the series may have further members that aren't given here. A pair of members is compared in the methods that have both. The methods disagree on it if two put it in opposite orders, each by more than any stated margin, and it's otherwise too close to tell if one is within that margin. Signs are counted likewise. A percentage is null where the mean size is within the margin. Agreement between methods doesn't show that they're right.", "quantities": [{"quantity": "the donor level, at which it stops being positive, in eV below the conduction-band bottom", "methods_and_checks": ["Each member is one guest atom in a supercell at one k-point, corrected for the cell's size, and usually by a larger cell in r²SCAN, which in narrow gaps has four. With VASP its structures were searched for in PBEsol and relaxed in r²SCAN, with rVV10 where that is named. The hybrids HSE06 and DD-RSH-CAM, in our DFT code, start mainly from those and from each other's, and r²SCAN's levels are set against HSE06's band edges, so the three aren't independent. Spin–orbit coupling is left out. Where an element has several sites, members may be on different ones. A value that isn't settled is left out, and the members' own records have further doubts. On 104 measured levels r²SCAN was 14% of the gap off on average, which passed our mark. It missed on 3d metals on a site and in Ge. On 105 measured levels HSE06 was 13% of the gap off on average, which passed our mark. It missed on 3d metals on a site, on interstitials and in Ge. On 98 measured levels DD-RSH-CAM was 16% of the gap off on average, which passed our mark. It missed on 3d metals on a site, on interstitials, in Ge, on single acceptors, on interstitial hydrogen and on 3d metals. The tests of the method as it's run here weren't blind: the calculation, and our rules for which values count, were refined after results on those cases had been seen, though nothing was fitted to them. In earlier blind tests against measurement, all three passed our mark on hydrogen and missed it on single donors, and r²SCAN passed it on 3d metals and missed it on single acceptors. A level in the gap is never negative, so the tally of signs says nothing here."], "members": [{"member": "Ge (Fd-3m)", "note": "None is counted, though there may be one, in each method."}, {"member": "GeTe (R3m)", "note": "None was found in DD-RSH-CAM. None is counted, though there may be one, in r²SCAN+rVV10 and HSE06."}, {"member": "GeSi3 (P-4m2)", "note": "None is counted, though there may be one, in each method."}, {"member": "GeSi (F-43m)", "note": "None is counted, though there may be one, in each method."}, {"member": "GeSe (Pnma)", "note": "None is counted, though there may be one, in each method."}, {"member": "Ge4Se3S (P-1)", "note": "None was found in each method."}, {"member": "Ge4SeS3 (P-1)", "note": "None was found in each method."}, {"member": "GeSe2 (I-42d)", "r²SCAN+rVV10": 1.71, "HSE06": 1.91, "DD-RSH-CAM": 2.23}, {"member": "GeO2 (P4_2/mnm)", "note": "It has no larger supercell.", "r²SCAN": 2.47, "HSE06": 2.87, "DD-RSH-CAM": 3.48}, {"member": "GeO2 (P3_121)", "r²SCAN": 2.51, "HSE06": 2.86, "DD-RSH-CAM": 4.44}], "agreement": {"margin": 0.05, "all methods": {"on_each_member's_sign": {"agree": 3, "disagree": 0}, "on_each_pair's_order": {"agree": 2, "disagree": 0, "too_close_to_tell": 1}}, "DD-RSH-CAM against HSE06": {"on_each_member's_sign": {"agree": 3, "disagree": 0}, "on_each_pair's_order": {"agree": 2, "disagree": 0, "too_close_to_tell": 1}, "mean_difference": 0.837, "mean_absolute_difference_as_percent_of_the_mean_size": 32.9, "mean_absolute_difference_in_changes_between_members_as_percent_of_their_mean_size": 131.3}, "r²SCAN against HSE06": {"on_each_member's_sign": {"agree": 2, "disagree": 0}, "on_each_pair's_order": {"agree": 0, "disagree": 0, "too_close_to_tell": 1}, "mean_difference": -0.375, "mean_absolute_difference_as_percent_of_the_mean_size": 13.1, "mean_absolute_difference_in_changes_between_members_as_percent_of_their_mean_size": null}}}, {"quantity": "the acceptor level, at which it turns negative, in eV above the valence-band top", "methods_and_checks": ["Each member is one guest atom in a supercell at one k-point, corrected for the cell's size, and usually by a larger cell in r²SCAN, which in narrow gaps has four. With VASP its structures were searched for in PBEsol and relaxed in r²SCAN, with rVV10 where that is named. The hybrids HSE06 and DD-RSH-CAM, in our DFT code, start mainly from those and from each other's, and r²SCAN's levels are set against HSE06's band edges, so the three aren't independent. Spin–orbit coupling is left out. Where an element has several sites, members may be on different ones. A value that isn't settled is left out, and the members' own records have further doubts. On 104 measured levels r²SCAN was 14% of the gap off on average, which passed our mark. It missed on 3d metals on a site and in Ge. On 105 measured levels HSE06 was 13% of the gap off on average, which passed our mark. It missed on 3d metals on a site, on interstitials and in Ge. On 98 measured levels DD-RSH-CAM was 16% of the gap off on average, which passed our mark. It missed on 3d metals on a site, on interstitials, in Ge, on single acceptors, on interstitial hydrogen and on 3d metals. The tests of the method as it's run here weren't blind: the calculation, and our rules for which values count, were refined after results on those cases had been seen, though nothing was fitted to them. In earlier blind tests against measurement, all three passed our mark on hydrogen and missed it on single donors, and r²SCAN passed it on 3d metals and missed it on single acceptors. A level in the gap is never negative, so the tally of signs says nothing here."], "members": [{"member": "Ge (Fd-3m)", "r²SCAN": 0.58}, {"member": "GeTe (R3m)", "note": "It is (0/−3) in each method.", "r²SCAN+rVV10": 0.41, "HSE06": 0.46, "DD-RSH-CAM": 0.38}, {"member": "GeSi3 (P-4m2)", "note": "None is counted, though there may be one, in each method."}, {"member": "GeSi (F-43m)", "r²SCAN": 0.95, "HSE06": 0.91, "DD-RSH-CAM": 0.89}, {"member": "GeSe (Pnma)", "r²SCAN+rVV10": 0.89, "HSE06": 1.03, "DD-RSH-CAM": 1.04}, {"member": "Ge4Se3S (P-1)", "r²SCAN+rVV10": 0.96, "HSE06": 1.11, "DD-RSH-CAM": 1.11}, {"member": "Ge4SeS3 (P-1)", "r²SCAN+rVV10": 1.01, "HSE06": 1.17, "DD-RSH-CAM": 1.19}, {"member": "GeSe2 (I-42d)", "r²SCAN+rVV10": 1.51, "HSE06": 1.46, "DD-RSH-CAM": 1.54}, {"member": "GeO2 (P4_2/mnm)", "note": "It has no larger supercell.", "r²SCAN": 3.24, "HSE06": 2.9, "DD-RSH-CAM": 3.68}, {"member": "GeO2 (P3_121)", "r²SCAN": 4.8, "HSE06": 4.77, "DD-RSH-CAM": 6.14}]}, {"quantity": "formation energy from the elements at 0 K, with the Fermi level in mid-gap, in eV", "methods_and_checks": ["The guest comes from its element at 0 K, and any atom that it replaces returns to its own, so no compound limits their chemical potentials. The Fermi level is in the middle of HSE06's gap, and each method has its own lowest charge there. The elements have r²SCAN's structures and magnetic orders in each method, but for weak moments and moves worth under 0.05 eV, and any change that r²SCAN found in a larger supercell is added in each. Unless it's noted otherwise, the r²SCAN and rev-vdW-DF2 values are VASP's, shifted by our DFT code's difference from it on single points in r²SCAN. The HSE06 value comes from the same code and supercells as its levels, with no dispersion forces. The rev-vdW-DF2 value comes from single points in VASP on r²SCAN's structures and spins, at each charge within 0.5 eV of the lowest in r²SCAN. HSE06's and rev-vdW-DF2's formation energies haven't been checked against measurements."], "members": [{"member": "Ge (Fd-3m)", "note": "HSE06's value rests on elemental Ru, and a hybrid is poorly suited to a metal with partly filled d bands.", "r²SCAN": 1.18, "HSE06": 1.14, "rev-vdW-DF2": 1.24}, {"member": "GeTe (R3m)", "note": "HSE06's value rests on elemental Ru, and a hybrid is poorly suited to a metal with partly filled d bands.", "r²SCAN+rVV10": 0.96, "HSE06": 0.49, "rev-vdW-DF2": 1.36}, {"member": "GeSi3 (P-4m2)", "note": "HSE06's value rests on elemental Ru, and a hybrid is poorly suited to a metal with partly filled d bands.", "r²SCAN": 0.83, "HSE06": 0.8, "rev-vdW-DF2": 0.87}, {"member": "GeSi (F-43m)", "note": "HSE06's value rests on elemental Ru, and a hybrid is poorly suited to a metal with partly filled d bands.", "r²SCAN": 0.74, "HSE06": 0.72, "rev-vdW-DF2": 0.78}, {"member": "GeSe (Pnma)", "note": "HSE06's value rests on elemental Ru, and a hybrid is poorly suited to a metal with partly filled d bands.", "r²SCAN+rVV10": 1.01, "HSE06": 0.45, "rev-vdW-DF2": 1.36}, {"member": "Ge4Se3S (P-1)", "note": "HSE06's value rests on elemental Ru, and a hybrid is poorly suited to a metal with partly filled d bands.", "r²SCAN+rVV10": 0.61, "HSE06": 0.12, "rev-vdW-DF2": 1.09}, {"member": "Ge4SeS3 (P-1)", "note": "HSE06's value rests on elemental Ru, and a hybrid is poorly suited to a metal with partly filled d bands.", "HSE06": 0.06, "rev-vdW-DF2": 1.08}, {"member": "GeSe2 (I-42d)", "note": "HSE06's value rests on elemental Ru, and a hybrid is poorly suited to a metal with partly filled d bands.", "r²SCAN+rVV10": 1.45, "HSE06": 1.27, "rev-vdW-DF2": 1.45}, {"member": "GeO2 (P4_2/mnm)", "note": "HSE06's value rests on elemental Ru, and a hybrid is poorly suited to a metal with partly filled d bands. It has no larger supercell.", "r²SCAN": 2.22, "HSE06": 1.97, "rev-vdW-DF2": 2.48}, {"member": "GeO2 (P3_121)", "note": "The charge in mid-gap is +1 in r²SCAN, 0 in HSE06, +1 in rev-vdW-DF2. HSE06's value rests on elemental Ru, and a hybrid is poorly suited to a metal with partly filled d bands.", "r²SCAN": 4.29, "HSE06": 4.4, "rev-vdW-DF2": 4.0}]}]}